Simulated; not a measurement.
{"formula": "Mg2V2O7", "space_group": "C2/m", "property": "lattice thermal conductivity", "of": {"temperature_K": 600}, "method": {"name": "the phonons' Boltzmann equation with three-phonon, four-phonon and isotope scattering, and wave-like tunnelling between branches, on forces from r²SCAN", "program": "The DFT code, phono3py 4.13 and FourPhonon 1.3, with our own scripts for the force constants", "known_error": "In our tests near 300 K, some in PBEsol, crystals that were too anharmonic for this method or had imaginary modes came out at 0.3 to 4 times the measured value."}, "notes": ["The crystal is taken as perfectly ordered, and any mixing of its elements on one kind of site, as in a solid solution, would usually lower the conductivity, and greatly if their masses differ widely.", "An element's sites are numbered in the order in which the structure lists them.", "Wavevectors q are in the reciprocal axes of the conventional cell.", "The remaining notes are on the crystal's structure and ground state.", "In our tests on thirteen oxides of pentavalent V, the gap in r²SCAN was from 13% narrower than the measured one to 30% wider, and more often wider."], "caution": "Some of these results are doubtful; see the notes after them.", "structure": {"cell": {"a": 6.379, "b": 8.611, "c": 4.94, "beta": 102.49}, "sites": [["Mg", "4g", 0, 0.315, 0], ["V", "4i", 0.2449, 0, 0.3963], ["O", "2c", 0, 0, 0.5], ["O", "4i", 0.4184, 0, 0.7222], ["O", "8j", 0.2302, 0.165, 0.2063]], "relaxed_in": "r²SCAN", "starting_structure": "a calculated one from the Alexandria database"}, "values": {"conductivity_W_per_m_K": null}, "ground_state": {"method": "r²SCAN", "program": "dft", "energy_above_hull_meV_per_atom": 14, "magnetic_order": "none"}, "notes_on_the_results": {"notes": ["The conductivity isn't settled, since at 600 K the calculated widths of its phonons are on average 23.7% of their frequencies, counting none as over 100%, and we trust this perturbation theory only up to 8%. Without four-phonon scattering, whose calculated rates are unsure once they are so high, the mean width would be 14.1%. The fitted force constants give no imaginary phonon.", "The solution itself came to 1.73 W/(m K), as a mean over directions. That and the figures below may be far off, and count as no values. In our tests, crystals that were too anharmonic mostly came out at 0.4 to 0.9 times their measured conductivities, but CuI at 4 times. The force constants were fitted to the forces in 128 randomly displaced supercells, with Born charges found by perturbation theory with r²SCAN.", "By direction, the solution came to 2.25 W/(m K) along a, 1.32 along b and 1.66 along c, and its principal values are 1.32, 1.63 and 2.25. The lowest lies along b.", "The heat capacity is 3.11 MJ/(m³ K). In displacements as large as classical thermal motion's, the cubic forces are 21% of the harmonic ones. The strongest bonds set that figure, which says little of a loosely held atom. Over all the modes, most of which carry little heat, the phonons' widths are on average 23.7% of their frequencies, and would be 14.1% without four-phonon scattering. Four-phonon collisions make 39% of the scattering of those that carry the heat.", "Half of the heat is carried by phonons below 146 cm⁻¹, and nine tenths below 786, in a spectrum that reaches 1023 and whose widest gap runs from 518 to 648. Half is carried by free paths of over 0.50 nm, in modes that hold 5.2% of the heat capacity. Half is carried by phonons that are faster than 3.1 km/s, and half by those that live longer than 0.18 ps. These medians follow whichever modes still carry the heat, so more scattering can raise them.", "By frequency, in steps of 100 cm⁻¹ from zero, the shares of the heat are 39, 20, 12, 10, 4, 0, 1, 4, 4 and 5%. By branch, counted from the lowest at each wavevector, the first 6 carry 12, 18, 14, 3, 4 and 3%, and the other 27 together 45%.", "These are the 8 modes with the largest shares of the heat on this mesh of 770 wavevectors, each with its number of equivalent wavevectors, its frequency, speed and lifetime, and their joint share: branch 2 at q = (0, 0, 1/11), ×2, 26 cm⁻¹, 4.1 km/s, 6.4 ps, 2.3%; branch 3 at q = (0, 0, 1/11), ×2, 48 cm⁻¹, 7.3 km/s, 1.8 ps, 2.1%; branch 1 at q = (0, 0, 1/11), ×2, 24 cm⁻¹, 4.8 km/s, 3.3 ps, 1.6%; branch 3 at q = (0, 1/5, 0), ×2, 52 cm⁻¹, 6.4 km/s, 1.3 ps, 1.6%; branch 3 at q = (1/7, 0, 0), ×2, 54 cm⁻¹, 7.1 km/s, 1.0 ps, 1.4%; branch 1 at q = (0, 1/5, 0), ×2, 28 cm⁻¹, 3.5 km/s, 3.1 ps, 1.1%; branch 1 at q = (1/7, 1/5, 1/11), ×4, 42 cm⁻¹, 3.1 km/s, 2.9 ps, 1.1%; branch 1 at q = (0, 1/5, 1/11), ×4, 31 cm⁻¹, 3.2 km/s, 2.3 ps, 1.1%. The modes nearest Γ also stand for the longer waves that the mesh misses, so their shares, and those of the lowest frequencies, depend on the mesh. The four-phonon rates are sampled at random, so the lifetime and share of a mode that is scattered mostly that way can be far off.", "It would be 34% higher without four-phonon scattering, the same with one isotope of each element, and the same by relaxation times, which treat every collision as resisting the flow. Tunnelling between modes gives 68% of it, or 1.2 W/(m K), which is left out of the shares of the heat above. Our own correction for the longest sound waves, which phono3py's mesh samples poorly, gives 2% of the conductivity. In grains of 100 nm, whose walls scatter every phonon, it is 1.72 W/(m K), or 99% as much. That includes 1.2 W/(m K) of tunnelling, which was calculated again with the walls' scattering added to the modes' widths. Of the heat in those grains, tunnelling aside, half is carried below 155 cm⁻¹ and nine tenths below 790, and the lowest three branches carry 43%. With tunnelling, the conductivity within such a grain is 2.24 W/(m K) along a, 1.31 along b and 1.64 along c. Tunnelling isn't calculated again for the mean values without four-phonon scattering and with one isotope of each element, but is held at 1.2 W/(m K).", "By the fitted force constants, the lowest optical mode at Γ is 74 cm⁻¹, with 65% of its kinetic energy on O (45% on O2 and 14% on O1) and 32% on V; and the lowest mode of the waves that double the cell, at q = (1/2, 1/2, 1/2), is 26 cm⁻¹, with 53% of its kinetic energy on O (27% on O1 and 21% on O2) and 43% on V. Under 40 cm⁻¹ the fit can be off by tens of cm⁻¹, and can hide a weak instability. A mode can be low because its atoms are heavy, so these shares needn't show which atom is held most loosely.", "At 600 K its phonons are strongly damped. Heat then also shifts their frequencies, which is left out, and can change the value by a third or more.", "A separate calculation of its harmonic spectrum, by frozen waves, found no imaginary mode at its own wavevectors.", "The remaining notes are on the crystal's structure and ground state.", "The crystal lies 14 meV per atom above another structure of this formula, a measured one (COD 9009746) in space group P2_1/c."]}, "run_times": {"this_property": ["Drawing of randomly displaced supercells: 2 s on 4 vCPUs (AMD EPYC).", "r²SCAN single point, 40 runs: from 6 s to 12 s (both of those: 55 atoms, 2×2×2 k-mesh) on 16 vCPUs (AMD EPYC), summing to 5.7 min.", "r²SCAN single point, 92 runs: from 8 s (33 atoms, 6 k-points) to 18 s (55 atoms, 6 k-points) on 4 vCPUs (AMD EPYC), summing to 20 min.", "r²SCAN DFPT permittivity and Born charges with their ground state (11 atoms, 80 k-points, further k-points of its own for the field's response): 9 s on 16 vCPUs (AMD EPYC).", "phono3py and FourPhonon, phonon Boltzmann transport with three-phonon scattering and randomly sampled four-phonon processes, after a fit of force constants to given forces (11 atoms, 770 three-phonon q-points): 5.0 min on 16 vCPUs (AMD EPYC).", "Together these used 4.2 vCPU-hours."]}}